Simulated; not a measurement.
{"formula": "AgCu3O2", "space_group": "R-3m", "property": "spin–orbit splittings at the band edges", "method": {"name": "r²SCAN with spin–orbit coupling", "program": "dft", "known_error": "In our tests on 11 semiconductors with no atom heavier than tellurium, r²SCAN's split-off energies were typically 5% under the measured ones (in Carrier and Wei, arXiv:cond-mat/0403409), while its gaps are usually too narrow, and its spin splittings have had only one test against measurement (Sakano et al., arXiv:1205.3005)."}, "notes": ["The bands, and so the gap, were made self-consistent with spin–orbit coupling, with no atom moved.", "The crystal has an inversion, which with time reversal keeps every level twofold, so no band's spins are split.", "Coordinates of k are in the reciprocal axes of the conventional cell.", "The remaining notes are on the crystal's structure and ground state.", "r²SCAN binds monovalent Cu in oxides too weakly against divalent Cu and the metal, by about 0.1 eV for each Cu atom in our test against measurement. So it makes Cu₂O unstable against CuO and Cu, though the real one is stable.", "r²SCAN puts Cu's and Ag's filled d levels too high, so such a compound's gap is typically 0.8 to 1.5 eV too narrow, and can close."], "caution": "The crystal's structure or ground state is in some doubt; see the notes after the results.", "values": {"r²SCAN_gap_without_the_coupling_eV": 0.92, "r²SCAN_gap_with_the_coupling_eV": 0.86, "valence_top_at": "Γ", "conduction_bottom_at": "near k = (0, 0.12, 0.04)", "valence_spin_splitting_meV": 0, "valence_spin_splitting_coefficient_α_eV_Å": 0, "conduction_spin_splitting_meV": 0, "conduction_spin_splitting_coefficient_α_eV_Å": 0}, "structure": {"cell": {"a": 5.671, "c": 9.123}, "sites": [["Ag", "3a", 0, 0, 0], ["Cu", "9e", 0.5, 0, 0], ["O", "6c", 0, 0, 0.2457]], "relaxed_in": "r²SCAN", "starting_structure": "a calculated one from the Open Quantum Materials Database"}, "ground_state": {"method": "r²SCAN", "program": "dft", "energy_above_hull_meV_per_atom": 77, "magnetic_order": "none"}, "notes_on_the_results": {"notes": ["Without the coupling, neither edge is a threefold level that lies clear of the other bands, so no split-off energy is given.", "The remaining notes are on the crystal's structure and ground state.", "The crystal's relaxation moved far from the starting structure."]}, "run_times": {"this_property": ["r²SCAN+SOC single point with band energies (6 atoms, 175 k-points, with a search for the band edges over many further k-points): 8 s on 16 vCPUs (AMD EPYC)."]}}